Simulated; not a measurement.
{"formula": "BaCa2Y6O12", "space_group": "P-6", "property": "spin–orbit splittings at the band edges", "method": {"name": "r²SCAN with spin–orbit coupling", "program": "dft", "known_error": "In our tests on 11 semiconductors with no atom heavier than tellurium, r²SCAN's split-off energies were typically 5% under the measured ones (in Carrier and Wei, arXiv:cond-mat/0403409), while its gaps are usually too narrow, and its spin splittings have had only one test against measurement (Sakano et al., arXiv:1205.3005)."}, "notes": ["The bands, and so the gap, were made self-consistent with spin–orbit coupling, with no atom moved.", "The remaining notes are on the crystal's structure and ground state.", "The gap in r²SCAN is typically 20 to 30% too narrow, by our tests."], "structure": {"cell": {"a": 10.207, "c": 3.379}, "sites": [["Ba", "1a", 0, 0, 0], ["Ca", "1c", "1/3", "2/3", 0], ["Ca", "1f", "2/3", "1/3", 0.5], ["Y", "3j", 0.0008, 0.3481, 0], ["Y", "3k", 0.3471, 0.3467, 0.5], ["O", "3j", 0.1125, 0.8051, 0], ["O", "3j", 0.5288, 0.3922, 0], ["O", "3k", 0.1315, 0.5261, 0.5], ["O", "3k", 0.2777, 0.0985, 0.5]], "relaxed_in": "r²SCAN", "starting_structure": "a calculated one from the Materials Project"}, "values": {"r²SCAN_gap_without_the_coupling_eV": 3.61, "r²SCAN_gap_with_the_coupling_eV": 3.6, "valence_top_at": "Γ", "conduction_bottom_at": "Γ", "valence_spin_splitting_meV": 0, "valence_spin_splitting_coefficient_α_eV_Å": "under 0.05", "conduction_spin_splitting_meV": 0, "conduction_spin_splitting_coefficient_α_eV_Å": "under 0.05"}, "ground_state": {"method": "r²SCAN", "program": "dft", "energy_above_hull_meV_per_atom": 39, "magnetic_order": "none"}, "notes_on_the_results": {"notes": ["Without the coupling, neither edge is a threefold level that lies clear of the other bands, so no split-off energy is given.", "Spins at the valence edge: the band's two branches lie within 1 meV of each other. Near Γ they have no splitting that is linear in k, or one with a coefficient under 0.05 eV Å.", "Spins at the conduction edge: the band's two branches lie within 1 meV of each other. Near Γ they have no splitting that is linear in k, or one with a coefficient under 0.05 eV Å."]}, "run_times": {"this_property": ["r²SCAN+SOC single point with band energies (21 atoms, 63 k-points, with a search for the band edges over many further k-points): 1.8 min on 16 vCPUs (AMD EPYC)."]}}